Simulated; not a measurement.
{"formula": "CoAs3", "space_group": "Im-3", "property": "the optical frequencies, with the atoms that move in each", "method": {"name": "lattice dynamics at Γ, starting from the crystal as relaxed in vdW-DF2", "program": "VASP 6.6.1", "run_in": "vdW-DF2", "as_run": ["VASP calculated the vibrations at Γ from displacements in vdW-DF2, for the relaxed crystal."], "in_general": "The harmonic frequencies at the zone centre of the primitive cell are calculated in the ground state's own method and magnetic order, for a metal or an insulator. They leave out the longitudinal shift, anharmonicity and the rest of the zone, so they can't show that a crystal is stable. Against 15 or more crystals' measurements, r²SCAN's and HSE06's highest frequency was typically 2 or 3% off, more if soft. Our DFT code gives the force constants, or VASP the forces on displaced atoms, from which our own scripts take them. The scripts impose the crystal's symmetry and the acoustic sum rule, and find the modes."}, "notes": ["VASP calculated the vibrations at Γ from displacements in vdW-DF2, for the relaxed crystal."], "structure": {"cell": {"a": 8.582}, "sites": [["Co", "8c", 0.25, 0.25, 0.25], ["As", "24g", 0, 0.15, 0.3411]], "relaxed_in": "vdW-DF2", "starting_structure": "a measured one from the Crystallography Open Database"}, "values": {"lowest_optical_vibration_at_Γ_in_cm⁻¹": 106, "highest_vibration_at_Γ_without_the_longitudinal_shift_in_cm⁻¹": 256}, "notes_on_the_results": {"notes": ["Optical vibrations at Γ in cm⁻¹, each with the element that has the largest share of its kinetic energy: 106 (×3, 98% As), 111 (×3, 100% As), 142 (×3, 85% As), 145 (60% As), 147 (×3, 100% As), 156 (×2, 100% As), 157 (×2, 53% As), 169 (×3, 87% As), 174 (100% As), 178 (×3, 100% As), 202 (×3, 51% As), 212 (×3, 100% As), 219 (100% As), 227 (×2, 100% As), 232 (×3, 77% Co), 239 (60% Co), 248 (×3, 63% Co), 249 (×2, 53% Co), 256 (×3, 61% Co).", "Each element's frequency in cm⁻¹, if one of its atoms moved in every primitive cell, all in step, with the other atoms held, as a root mean square over sites and directions: Co 218 and As 174. The root mean square of all the frequencies at Γ, with the three acoustic ones as zero, is 186 cm⁻¹."]}, "run_times": {"this_calculation": ["VASP, vdW-DF2 forces in one displaced cell for Γ phonons, 5 runs (16 atoms, 256 k-points): 16 to 36 min each on 16 vCPUs, summing to 2.0 h."]}}